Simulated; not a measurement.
{"formula": "V2MoIn", "space_group": "P4/mmm", "property": "relaxed structure and formation energy", "method": {"name": "r²SCAN", "program": "dft", "known_error": "On magnetic metals in our tests, it missed measured formation enthalpies by 0.08 eV per atom and volumes by 2% on average. Its competing phases and elements may have used any of our builds. Put on one zero, their energies agreed within 0.13 meV per atom in nine of ten, but about one magnetic run in fifty ended in another state."}, "notes": ["A learned potential took the relaxation's first steps, and DFT finished it. No distortion of lower symmetry was looked for, except any that an order of spins or orbitals brings, so the crystal may be unstable against one.", "The hull is built from a list of measured and predicted phases of these elements, in the same method. Most of those were relaxed by a learned potential and then loosely by DFT, which in a few left the potential's cell as it was.", "In our tests the cohesive energies of 22 transition metals missed by 0.4 eV per atom on average, and a compound carries its elements' errors in proportion.", "The states at the Fermi level are averaged over about 0.1 eV.", "The formation energy is relative to bcc V, bcc Mo and tetragonal In.", "Our list of phases has no other structure of this formula, so none was compared.", "r²SCAN can give a metal moments that are too large, or that the real one lacks, and can choose the wrong order."], "structure": {"cell": {"a": 3.226, "c": 6.145}, "sites": [["V", "2g", 0, 0, 0.2144], ["Mo", "1c", 0.5, 0.5, 0], ["In", "1d", 0.5, 0.5, 0.5]], "relaxed_in": "r²SCAN", "before_relaxation": {"source": "a calculated one from the Alexandria database", "space_group": "P4/mmm", "cell": {"a": 3.213, "c": 6.219}, "sites": [["V", "2g", 0, 0, 0.2146], ["Mo", "1c", 0.5, 0.5, 0], ["In", "1d", 0.5, 0.5, 0.5]]}}, "values": {"formation_energy_eV_per_atom": -0.046, "energy_above_hull_meV_per_atom": 67, "cohesive_energy_eV_per_atom": 4.39, "band_gap_eV": 0.0, "states_at_fermi_level_per_eV_per_atom": 0.35, "unenhanced_sommerfeld_coefficient_mJ_per_K2_per_mol_of_atoms": 0.82, "density_g_per_cm3": 8.12, "volume_Å3_per_atom": 15.99, "magnetic_order": "antiferromagnetic", "kind_of_order_is_decided_in_this_method": true, "net_moment_μB_per_formula_unit": 0.0, "dimensions_of_bonding": 3, "is_polar": false, "nearest_neighbours_Å": {"V–Mo": 2.63, "V–In": 2.88}, "neighbours": {"V": "4 Mo at 2.63 Å, 5 V (1 at 2.64 and 4 at 3.23 Å) and 4 In at 2.88 Å", "Mo": "8 V at 2.63 Å, 2 In at 3.07 Å and 4 Mo at 3.23 Å", "In": "8 V at 2.88 Å, 2 Mo at 3.07 Å and 4 In at 3.23 Å"}, "lowest_mixture_of_other_formulas": [{"formula": "V3Mo2", "space_group": "R-3m", "share_of_atoms": 0.62, "formation_energy_eV_per_atom": -0.121, "structure_is_by_analogy": true}, {"formula": "V2In5", "space_group": "P4/mbm", "share_of_atoms": 0.35, "formation_energy_eV_per_atom": -0.106, "structure_is_by_analogy": true}, {"formula": "V14Mo", "space_group": "P-1", "share_of_atoms": 0.03, "formation_energy_eV_per_atom": -0.04, "structure_is_from": "our own calculations"}], "energy_above_that_mixture_meV_per_atom": 67}, "run_times": {"relaxation_and_ground_state": ["The learned potential PET-OMat, first guess at the structure, which DFT may not use (4 atoms): 9 s on 4 vCPUs (AMD EPYC).", "r²SCAN single point, 15 runs: from 8 s (4 atoms, 150 k-points, spin-polarised) to 52 s (8 atoms, 360 k-points, spin-polarised, light settings) on 4 vCPUs (Intel Xeon), summing to 5.1 min.", "r²SCAN single point, 3 runs (8 atoms, spin-polarised): from 6 s (360 k-points, light settings) to 9 s (1,734 k-points) on 16 vCPUs (AMD EPYC), summing to 23 s.", "r²SCAN relaxation, 2 runs (4 atoms, 576 k-points, spin-polarised): 25 s (4 steps) and 41 s (6 steps) on 4 vCPUs (Intel Xeon).", "r²SCAN relaxation, 4 runs (spin-polarised): from 10 s (8 atoms, 288 k-points, 5 steps) to 17 s (4 atoms, 3,468 k-points, 5 steps) on 16 vCPUs, summing to 55 s.", "r²SCAN single point with band energies (8 atoms, 1,734 k-points, bands at 168 k-points, spin-polarised): 11 s on 16 vCPUs (AMD EPYC).", "Together these used 49 vCPU-minutes."]}}